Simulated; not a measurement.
{"formula": "TiCuGaGe", "space_group": "P4/nmm", "property": "relaxed structure and formation energy", "method": {"name": "r²SCAN", "program": "dft", "known_error": "On alloys and other crystals with few anions or none in our tests, it missed measured formation enthalpies by 0.05 eV per atom and volumes by 1.5% on average. Its competing phases and elements may have used any of our builds. Put on one zero, their energies agreed within 0.13 meV per atom in nine of ten, but about one magnetic run in fifty ended in another state."}, "notes": ["A learned potential took the relaxation's first steps, and DFT finished it. No distortion of lower symmetry was looked for, except any that an order of spins or orbitals brings, so the crystal may be unstable against one.", "The hull is built from a list of measured and predicted phases of these elements, in the same method. Most of those were relaxed by a learned potential and then loosely by DFT, which in a few left the potential's cell as it was.", "In our tests the cohesive energies of 22 transition metals missed by 0.4 eV per atom on average, and a compound carries its elements' errors in proportion.", "The states at the Fermi level are averaged over about 0.1 eV.", "Our list of phases has no other structure of this formula, so none was compared."], "structure": {"origin_choice": 2, "cell": {"a": 3.693, "c": 8.653}, "sites": [["Ti", "2c", 0.25, 0.25, 0.2505], ["Cu", "2a", 0.75, 0.25, 0], ["Ga", "2b", 0.75, 0.25, 0.5], ["Ge", "2c", 0.25, 0.25, 0.8022]], "relaxed_in": "r²SCAN", "before_relaxation": {"source": "a calculated one from the Alexandria database", "space_group": "P4/nmm", "origin_choice": 2, "cell": {"a": 3.734, "c": 8.682}, "sites": [["Ti", "2c", 0.25, 0.25, 0.2497], ["Cu", "2a", 0.75, 0.25, 0], ["Ga", "2b", 0.75, 0.25, 0.5], ["Ge", "2c", 0.25, 0.25, 0.8001]]}}, "values": {"formation_energy_eV_per_atom": -0.34, "energy_above_hull_meV_per_atom": 50, "cohesive_energy_eV_per_atom": 4.16, "band_gap_eV": 0.0, "states_at_fermi_level_per_eV_per_atom": 0.54, "unenhanced_sommerfeld_coefficient_mJ_per_K2_per_mol_of_atoms": 1.28, "density_g_per_cm3": 7.14, "volume_Å3_per_atom": 14.75, "magnetic_order": "none", "dimensions_of_bonding": 3, "is_polar": false, "nearest_neighbours_Å": {"Cu–Ge": 2.52, "Ga–Ga": 2.61, "Ti–Ge": 2.65}, "neighbours": {"Ti": "4 Ge at 2.65 Å, 4 Ga at 2.84 Å and 4 Cu at 2.85 Å [distorted cuboctahedron]", "Cu": "4 Ge at 2.52 Å, 4 Cu at 2.61 Å and 4 Ti at 2.85 Å [cuboctahedron]", "Ga": "4 Ga at 2.61 Å, 4 Ti at 2.84 Å and 4 Ge at 3.20 Å [distorted cuboctahedron]", "Ge": "4 Cu at 2.52 Å, 4 Ti at 2.65 Å and 4 Ga at 3.20 Å [cuboctahedron]"}, "shortest_distances_of_other_pairs_Å": {"Ti–Ti": 3.69, "Ge–Ge": 3.69}, "lowest_mixture_of_other_formulas": [{"formula": "Cu10Ga7", "space_group": "C2/m", "share_of_atoms": 0.395, "formation_energy_eV_per_atom": -0.121, "structure_is_by_analogy": true}, {"formula": "Ti5Ge4", "space_group": "Pnma", "share_of_atoms": 0.387, "formation_energy_eV_per_atom": -0.737, "structure_is_from": "the Materials Project"}, {"formula": "Ti2CuGa5", "space_group": "P4/mmm", "share_of_atoms": 0.14, "formation_energy_eV_per_atom": -0.41, "structure_is_from": "our own calculations"}, {"formula": "Ge", "share_of_atoms": 0.078}], "energy_above_that_mixture_meV_per_atom": 50}, "notes_on_the_results": {"notes": ["The formation energy is relative to ω-Ti (lower in r²SCAN than its usual form), fcc Cu, α-Ga and diamond Ge.", "No lower state came from starting with parallel or opposed spins."]}, "run_times": {"relaxation_and_ground_state": ["The learned potential PET-MAD, first guess at the structure, which DFT may not use (8 atoms): 10 s on 4 vCPUs (AMD EPYC).", "r²SCAN single point, 9 runs: from 10 s (8 atoms, 72 k-points, spin-polarised) to 31 s (16 atoms, 128 k-points, spin-polarised, light settings) on 4 vCPUs (Intel Xeon), summing to 2.8 min.", "r²SCAN single point, 2 runs (16 atoms, 128 k-points, spin-polarised, light settings): 8 to 16 s each on 16 vCPUs.", "r²SCAN relaxation (8 atoms, 294 k-points, 7 steps): 19 s on 4 vCPUs (Intel Xeon).", "r²SCAN single point with band energies (8 atoms, 384 k-points, bands at 186 k-points): 18 s on 4 vCPUs (Intel Xeon).", "Together these used 21 vCPU-minutes."]}}